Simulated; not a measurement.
{"formula": "C7H7LiO4", "space_group": "P2_1/c", "property": "one free layer's structure and bands, and the energy to peel it off the crystal", "method": {"name": "r²SCAN+rVV10, with HSE06 for the gap that is marked so", "program": "dft", "known_error": "In our tests its exfoliation energies lay within the wide scatter of measurements for three crystals and 35% under the one measurement for a fourth, the gaps of 11 monolayers were on average a fifth narrower than tunnelling spectra give on a substrate (which itself narrows them), and the ionisation energies of three dichalcogenides were within 0.15 eV of the usual values on a substrate, so that with the narrow gaps their affinities came out 0.4 to 0.6 eV too large, while wide-gap BN's ionisation energy was 1.5 eV too small. Those tests were all without HSE06."}, "notes": ["Energies are for each Å² that the layer has in the crystal.", "The layer's values leave out spin–orbit coupling.", "The shortest contact between the crystal's layers is H–H.", "The layer was relaxed with about 14 Å of vacuum between its images, keeping its symmetry, and wasn't tested for distortions or unstable vibrations. Its cell is converged to about 0.3% by its stress, with any steps made between relaxations in fixed cells.", "The space group and the ground state are the bulk crystal's, as are the sizes of the errors in the later notes, though their warnings about the method hold for the layer too.", "The remaining notes are on the crystal's structure and ground state.", "The gap in r²SCAN+rVV10 is typically 20 to 30% too narrow, by our tests."], "caution": "Some of these results are doubtful; see the notes after them.", "values": {"exfoliation_energy_meV_per_Å2": 8.7, "exfoliation_energy_meV_per_atom": 7, "exfoliation_energy_without_relaxing_the_layer_meV_per_Å2": 11.7, "layer_band_gap_eV": 3.59, "layer_gap_is_direct": false, "layer_least_direct_gap_eV": 3.7, "layer_valence_top_at": "S", "layer_conduction_bottom_at": "Γ", "layer_band_gap_hse06_eV": 4.39, "layer_ionisation_energy_eV": 5.57, "layer_electron_affinity_eV": 1.98, "layer_magnetic_order": "none", "layer_thickness_between_outermost_nuclei_Å": 11.9, "layer_strain_when_freed_percent": {"least": -4.0, "greatest": -1.2}, "layer_spacing_in_the_crystal_Å": 12.11, "shortest_contact_between_layers_Å": 2.22}, "structure": {"free_layer": {"layer_group_in_its_standard_setting": "p2_1/b11", "cell": {"a": 4.488, "b": 12.559, "gamma": 90.0}, "columns": ["element", "x", "y", "height_Å"], "atoms": [["Li", 0.0313, 0.3533, -0.076], ["Li", 0.4687, 0.8533, -0.076], ["Li", 0.5313, 0.1467, 0.076], ["Li", 0.9687, 0.6467, 0.076], ["H", 0.5729, 0.9622, -5.949], ["H", 0.9271, 0.4622, -5.949], ["H", 0.0573, 0.6425, -5.12], ["H", 0.4427, 0.1425, -5.12], ["H", 0.1692, 0.3028, -4.971], ["H", 0.3308, 0.8028, -4.971], ["H", 0.0721, 0.1617, -3.303], ["H", 0.4279, 0.6617, -3.303], ["H", 0.7069, 0.3341, -2.401], ["H", 0.7931, 0.8341, -2.401], ["H", 0.1697, 0.7461, -1.766], ["H", 0.3303, 0.2461, -1.766], ["H", 0.0686, 0.1775, -1.156], ["H", 0.4314, 0.6775, -1.156], ["H", 0.5686, 0.3225, 1.156], ["H", 0.9314, 0.8225, 1.156], ["H", 0.6696, 0.7539, 1.766], ["H", 0.8304, 0.2539, 1.766], ["H", 0.2069, 0.1659, 2.401], ["H", 0.2931, 0.6659, 2.401], ["H", 0.5721, 0.3383, 3.303], ["H", 0.9279, 0.8383, 3.303], ["H", 0.6692, 0.1972, 4.971], ["H", 0.8308, 0.6972, 4.971], ["H", 0.5573, 0.8575, 5.12], ["H", 0.9427, 0.3575, 5.12], ["H", 0.0729, 0.5378, 5.949], ["H", 0.4271, 0.0378, 5.949], ["C", 0.0899, 0.4714, -5.156], ["C", 0.4101, 0.9714, -5.156], ["C", 0.1626, 0.5728, -4.692], ["C", 0.3374, 0.0728, -4.692], ["C", 0.223, 0.3819, -4.612], ["C", 0.277, 0.8819, -4.612], ["C", 0.1359, 0.0834, -3.654], ["C", 0.3641, 0.5834, -3.654], ["C", 0.0719, 0.8929, -3.574], ["C", 0.4281, 0.3929, -3.574], ["C", 0.0047, 0.9944, -3.056], ["C", 0.4953, 0.4945, -3.056], ["C", 0.6942, 0.5054, -1.879], ["C", 0.8058, 0.0054, -1.879], ["C", 0.1942, 0.9946, 1.879], ["C", 0.3058, 0.4946, 1.879], ["C", 0.5047, 0.5055, 3.056], ["C", 0.9953, 0.0055, 3.056], ["C", 0.5719, 0.6071, 3.574], ["C", 0.9281, 0.1071, 3.574], ["C", 0.6359, 0.4166, 3.654], ["C", 0.8641, 0.9166, 3.654], ["C", 0.723, 0.1181, 4.612], ["C", 0.777, 0.6181, 4.612], ["C", 0.6626, 0.9272, 4.692], ["C", 0.8374, 0.4272, 4.692], ["C", 0.5899, 0.0286, 5.156], ["C", 0.9101, 0.5286, 5.156], ["O", 0.5582, 0.3044, -3.067], ["O", 0.9418, 0.8044, -3.067], ["O", 0.6655, 0.9228, -1.494], ["O", 0.8345, 0.4228, -1.494], ["O", 0.7136, 0.5939, -1.287], ["O", 0.7864, 0.0939, -1.287], ["O", 0.228, 0.2294, -0.929], ["O", 0.272, 0.7294, -0.929], ["O", 0.728, 0.2706, 0.929], ["O", 0.772, 0.7706, 0.929], ["O", 0.2136, 0.9061, 1.287], ["O", 0.2864, 0.4061, 1.287], ["O", 0.1655, 0.5772, 1.494], ["O", 0.3345, 0.0772, 1.494], ["O", 0.0582, 0.1956, 3.067], ["O", 0.4418, 0.6956, 3.067]], "relaxed_in": "r²SCAN+rVV10"}, "bulk_crystal": {"cell": {"a": 12.871, "b": 4.673, "c": 12.708, "beta": 109.86}, "sites": [["Li", "4e", 0.0037, 0.0501, 0.3523], ["H", "4e", 0.0959, -0.0215, 0.8491], ["H", "4e", 0.142, 0.2192, 0.7897], ["H", "4e", 0.1816, 0.6048, 0.7142], ["H", "4e", 0.2864, 0.5833, 0.4201], ["H", "4e", 0.3888, 0.0628, 0.7808], ["H", "4e", 0.4401, 0.2303, 0.4696], ["H", "4e", 0.488, -0.034, 0.6497], ["C", "4e", 0.1549, 0.7183, 0.5386], ["C", "4e", 0.2509, 0.5212, 0.5711], ["C", "4e", 0.2837, 0.118, 0.1757], ["C", "4e", 0.309, 0.0347, 0.9982], ["C", "4e", 0.3673, 0.177, 0.7019], ["C", "4e", 0.3949, 0.2298, 0.0261], ["C", "4e", 0.4224, 0.1235, 0.6274], ["O", "4e", 0.0737, 0.1379, 0.7946], ["O", "4e", 0.1136, 0.7035, 0.938], ["O", "4e", 0.1165, 0.7061, 0.1145], ["O", "4e", 0.2353, 0.0538, 0.2519]], "relaxed_in": "r²SCAN+rVV10", "starting_structure": "a measured one from the Crystallography Open Database"}}, "ground_state": {"method": "r²SCAN+rVV10", "program": "dft", "energy_above_hull_meV_per_atom": 133, "magnetic_order": "none"}, "notes_on_the_results": {"notes": ["The layer changes its shape when it's freed, with atoms moving by up to 0.9 Å.", "Where the edges lie is less sure than the gap, since other valleys may come close.", "In HSE06, by the DFT code, at the same positions and without spin–orbit coupling, the layer's gap is 4.39 eV, indirect by 0.11 eV. The crystal's gap in HSE06 is 4.26 eV."]}, "run_times": {"this_property": ["r²SCAN+rVV10 single point, 13 runs (76 atoms): from 11 s (30 k-points) to 19 s (10 k-points, cell with vacuum) on 16 vCPUs (AMD EPYC), summing to 3.2 min.", "r²SCAN+rVV10 relaxation in a fixed cell, 8 runs (76 atoms): from 30 s (30 k-points, 9 steps) to 71 s (10 k-points, cell with vacuum, 14 steps) on 16 vCPUs (AMD EPYC), summing to 6.6 min.", "r²SCAN+rVV10 single point with band energies, 3 runs (76 atoms, 10 k-points, cell with vacuum): from 29 s (bands at 18 k-points) to 48 s (bands at 41 k-points) on 16 vCPUs (AMD EPYC), summing to 2.1 min.", "HSE06 single point with band energies (76 atoms, 6 k-points, bands at 2 k-points, cell with vacuum): 58 s on 32 vCPUs (AMD EPYC).", "HSE06 single point (76 atoms, 12 k-points): 19 s on 32 vCPUs (AMD EPYC).", "Together these used 3.8 vCPU-hours."]}}